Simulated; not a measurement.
{"formula": "Cs3Ca2PbI9", "space_group": "P-3m1", "property": "orbital make-up of the electronic states", "method": {"name": "r²SCAN+rVV10, with Löwdin's projections of the states", "program": "our DFT code", "known_error": "In our tests on 61 crystals, our DFT code and VASP agreed within 0.05 eV on a centre and 1 point on a share nine times in ten, but another choice of orbitals often changes a share by 10 to 60% of itself, and typically moves a centre by 0.1 eV, or by 0.3 for an early metal's d and 0.7 for a metal's p."}, "notes": ["Our DFT code projects the states on free atoms' orbitals, made orthogonal by Löwdin's method, and our own script averages over energy, so counts and shares are approximate.", "A shell's centre is the mean energy of the middle 80% of its filled states, over all its element's atoms, and its marks are the means around their 10% and 90% points. Its count includes its share of the bonds, so a formally empty shell has one too.", "Energies are from the valence-band top, and states are counted down to −17 eV. A shell may have gaps between its marks, so its centre is a mean and needn't be a level. Weight in a distant band can pull a mark far out, and the centre too.", "The shares of the highest filled and the lowest empty state are means over any states that are degenerate with them. Those within 0.3 eV can differ, since a flatter band nearby can outweigh that state.", "The rest of the states lies in shells that aren't named, such as most elements' outer s, or in no orbital, as between the atoms. Most metals' empty p shells aren't projected on, so their neighbours' counts and shares take in part of that weight.", "The empty d shell of Ca is projected on for the shares, and not for the counts.", "The empty d shell of Cs isn't projected on, so the other atoms' shares take in part of that weight.", "The d shell of Ca is wide enough to take in part of the neighbours' states, so its weight in the filled states can be too high.", "These states are calculated without spin–orbit coupling, which would split Cs 5p, I 5p and Pb 6p.", "The remaining notes are on the crystal's structure and ground state.", "Without spin–orbit coupling, the gap in r²SCAN+rVV10 of a halide of Tl or Pb is typically about 10% too narrow.", "With spin–orbit coupling a gap in r²SCAN+rVV10 is usually too narrow, so it needn't be nearer the real one than the gap without."], "values": {"filled_shells": {"Cs 5p": {"electrons_per_atom": 6.0, "centre_eV": -7.53, "lower_mark_eV": -7.6, "upper_mark_eV": -7.5}, "Pb 6s": {"electrons_per_atom": 2.0, "centre_eV": -6.41, "lower_mark_eV": -9.0, "upper_mark_eV": -0.4}, "Pb 6p": {"electrons_per_atom": 1.6, "centre_eV": null, "lower_mark_eV": null, "upper_mark_eV": -1.8}, "I 5p": {"electrons_per_atom": 5.6, "centre_eV": -1.09, "lower_mark_eV": -2.3, "upper_mark_eV": -0.3}}, "shares_within_0.3_eV_of_the_valence_band_top_percent": {"I 5p": 93, "Pb 6s": 4, "Ca 3d": 1, "the rest": 1}, "shares_within_0.3_eV_of_the_conduction_band_bottom_percent": {"Pb 6p": 58, "I 5p": 11, "Ca 3d": 9, "the rest": 23}, "shares_of_the_highest_filled_state_percent": {"I 5p": 100}, "shares_of_the_lowest_empty_state_percent": {"Pb 6p": 60, "I 5p": 7, "Ca 3d": 6, "the rest": 28}}, "structure": {"cell": {"a": 8.724, "c": 10.689}, "sites": [["Cs", "1a", 0, 0, 0], ["Cs", "2d", "1/3", "2/3", 0.3359], ["Ca", "2d", "1/3", "2/3", 0.8388], ["Pb", "1b", 0, 0, 0.5], ["I", "3e", 0.5, 0, 0], ["I", "6i", 0.1694, 0.8306, 0.6705]], "relaxed_in": "r²SCAN+rVV10", "starting_structure": "a calculated one from the Alexandria database"}, "ground_state": {"method": "r²SCAN+rVV10", "program": "our DFT code", "energy_above_hull_meV_per_atom": 47, "magnetic_order": "none"}, "notes_on_the_results": {"notes": ["Part of Pb 6p lies far down, among the s bands, which pull its lower mark down to −11.3 eV, and can pull its centre too, which comes out at −3.66 eV, so neither is given as a value.", "The highest energy at which Cs 5p holds most of the states is −7.47 eV, and the next band begins 0.25 eV above that."]}, "run_times": {"this_property": ["Our DFT code, r²SCAN+rVV10 single point with density of states, 2 runs (15 atoms, 48 k-points, 384-point k-mesh for the density of states): 21 to 26 s each on 16 vCPUs (AMD EPYC).", "Of these, the runs added for the analysis of the shells (methods run: r²SCAN+rVV10) used 5.6 vCPU-minutes.", "Of these, the runs added for the analysis of the band edges (methods run: r²SCAN+rVV10) used 6.9 vCPU-minutes.", "A calculation may also rest on runs that weren't added for it."]}}